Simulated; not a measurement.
{"formula": "La2Zr2O5Se2", "space_group": "I4/mmm", "property": "relaxed structure and formation energy", "method": {"name": "r²SCAN", "program": "dft", "known_error": "On oxides and halides in our tests, it missed measured formation enthalpies by 0.07 eV per atom and volumes by 1% on average. Its competing phases and elements may have used any of our builds. Put on one zero, their energies agreed within 0.13 meV per atom in nine of ten, but about one magnetic run in fifty ended in another state."}, "notes": ["A learned potential took the relaxation's first steps, and DFT finished it. No distortion of lower symmetry was looked for, except any that an order of spins or orbitals brings, so the crystal may be unstable against one.", "The hull is built from a list of measured and predicted phases of these elements, in the same method. Most of those were relaxed by a learned potential and then loosely by DFT, which in a few left the potential's cell as it was.", "In our tests the cohesive energies of 22 transition metals missed by 0.4 eV per atom on average, and a compound carries its elements' errors in proportion.", "A label such as O1 counts that element's sites, in the structure's order.", "Our list of phases has no other structure of this formula, so none was compared.", "The gap in r²SCAN is typically 20 to 30% too narrow, by our tests."], "values": {"formation_energy_eV_per_atom": -3.333, "energy_above_hull_meV_per_atom": 15, "cohesive_energy_eV_per_atom": 6.83, "band_gap_eV": 2.25, "gap_is_direct": true, "least_direct_gap_eV": 2.25, "density_g_per_cm3": 5.6, "volume_Å3_per_atom": 18.81, "magnetic_order": "none", "dimensions_of_bonding": 3, "is_polar": false, "nearest_neighbours_Å": {"Zr–O": 1.95, "La–O": 2.61, "La–Se": 3.05}, "neighbours": {"La": "4 O at 2.61 Å and 5 Se (4 at 3.05 and 1 at 3.26 Å)", "Zr": "5 O (1 at 1.95 and 4 at 2.11 Å) and 1 Se at 3.13 Å [ZrO₅Se octahedron, uneven bonds, angles 76 to 104°]", "O1": "2 Zr at 1.95 Å (180° apart)", "O2": "2 Zr at 2.11 Å (151° apart) and 2 La at 2.61 Å", "Se": "5 La (4 at 3.05 and 1 at 3.26 Å) and 1 Zr at 3.13 Å"}, "shortest_distances_of_other_pairs_Å": {"La–Zr": 3.6, "Zr–Zr": 3.9}, "lowest_mixture_of_other_formulas": [{"formula": "ZrO2", "space_group": "P2_1/c", "share_of_atoms": 0.545, "formation_energy_eV_per_atom": -3.742, "structure_is_from": "the Materials Project"}, {"formula": "La2OSe2", "space_group": "P2_1/c", "share_of_atoms": 0.455, "formation_energy_eV_per_atom": -2.876, "structure_is_from": "the Materials Project"}], "energy_above_that_mixture_meV_per_atom": 15}, "structure": {"cell": {"a": 4.078, "c": 24.887}, "sites": [["La", "4e", 0, 0, 0.3352], ["Zr", "4e", 0, 0, 0.0783], ["O", "2a", 0, 0, 0], ["O", "8g", 0, 0.5, 0.0995], ["Se", "4e", 0, 0, 0.2041]], "relaxed_in": "r²SCAN", "before_relaxation": {"source": "a calculated one from the Alexandria database", "space_group": "I4/mmm", "cell": {"a": 4.106, "c": 24.999}, "sites": [["La", "4e", 0, 0, 0.3345], ["Zr", "4e", 0, 0, 0.0791], ["O", "2a", 0, 0, 0], ["O", "8g", 0, 0.5, 0.1006], ["Se", "4e", 0, 0, 0.2048]]}}, "notes_on_the_results": {"notes": ["Through its 4 O and 5 Se, La shares faces with 4 La and 4 Zr, edges with 4 La, and corners with 4 La and 1 Zr. Through its 5 O and 1 Se, Zr shares faces with 4 La, and corners with 1 La and 5 Zr (Zr–O–Zr 151 to 180°).", "The formation energy is relative to double hcp La, ω-Zr (lower in r²SCAN than its usual form), O₂ molecules and trigonal Se.", "No moments survive from a start with parallel spins.", "The band gap is direct, at Γ."]}, "run_times": {"relaxation_and_ground_state": ["The learned potential PET-MAD, first guess at the structure, which DFT may not use (11 atoms): 16 s on 4 vCPUs (AMD EPYC).", "r²SCAN single point, 2 runs (11 atoms): 8 s (49 k-points, spin-polarised) and 8 s (243 k-points) on 4 vCPUs (AMD EPYC).", "r²SCAN relaxation (11 atoms, 49 k-points, 6 steps): 11 s on 4 vCPUs (AMD EPYC).", "r²SCAN single point with band energies, 6 runs (11 atoms, 49 k-points): from 5 s (bands at 3 k-points) to 12 s (bands at 44 k-points) on 4 vCPUs (AMD EPYC), summing to 40 s.", "Together these used 5.5 vCPU-minutes."]}}